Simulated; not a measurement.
{"title": "HF splitting its H–F bond, from starts over Ti and O, on hydroxylated anatase TiO₂(001), with 4.7 terminal OH per nm²", "sort": "an etchant's dissociation", "process": "chemical etching, by neutral molecules or atoms in a vacuum, with no ions, light or solvent", "equation": "the surface + HF(g) → F (on 1 Ti) + H (on 1 O)", "notation": "A star marks an atom that is bound to the rest of the solid, a dot a dangling bond, and (g) one molecule or atom in the gas.", "surface": "hydroxylated anatase TiO₂(001), with 4.7 terminal OH per nm².", "molecules": ["HF, hydrogen fluoride"], "series": [{"series": "A molecule parts over two of the surface's atoms (the proton's relay: none; the surface: hydroxylated anatase TiO₂(001), with 4.7 terminal OH per nm²; the atoms to which its halves are drawn: Ti and O)", "what_changes": "the etchant", "here": "HF"}, {"series": "A molecule parts over two of the surface's atoms (the etchant: HF; the proton's relay: none; the atoms to which its halves are drawn: a cation and O)", "what_changes": "the surface and its site", "here": "hydroxylated anatase TiO₂(001), with 4.7 terminal OH per nm²; Ti and O"}], "method": {"slab": "The slab was cut from the bulk crystal, with 4 trilayers, of which the lowest 2 are held. Split water has opened every third row of its Ti–O–Ti bridges, at places that were sought with the learned potential PET-MAD and ranked in r²SCAN+rVV10. Its back has the same ending, which is held too. For this record DFT relaxed all but the 63 held atoms of the slab's 126 (Ti₃₆H₁₂O₇₈), in a periodic cell of 11.33 by 11.33 Å at 90° (1.28 nm²) that is 25 Å high.", "dft": "Plane-wave PAW DFT, with a cutoff of 570 eV (around which the plane waves fade out), a 2×2 mesh of k-points shifted from Γ by 0.5 and 0.5 of a step, Gaussian smearing of 0.01 eV and a dipole correction. Each gas is one molecule in a box, at the same cutoff. Structures were converged on r²SCAN+rVV10's own forces, to 0.03 eV/Å unless a doubt says otherwise, by our optimiser, in which a learned potential only chooses the next point. Each energy is then a single point with a search for lower electronic states, magnetic ones included. The values in HSE06-D3(BJ), rev-vdW-DF2, RPBE and ωB97M-V are such single points on r²SCAN+rVV10's structures, and not those methods' own minima or saddles. RPBE has no dispersion term, so can put a state that dispersion binds, as it does a large adsorbed molecule, far too high.", "search": "Paths were searched with the potential PET-MAD (PET-MAD-S 1.6, learned from r²SCAN without spin), with D3(BJ) added. From 3 choices of reacting atoms it relaxed 179 poses with the bonds half made, tried to climb from 26 of them to saddles, and drove the bonds from 16 other starts, and found 42 paths, repeats included. 6 of the lowest paths were then tried in DFT. The record gives one that runs downhill from the gas if there is one, and otherwise the lowest, preferring those without side reactions. Each saddle has a negative curvature in DFT, and was followed down on both sides. A lower path, or another reaction altogether, may exist. Any barrier between the gas and the path's start wasn't searched for in DFT. Beside those counts, a second search from 40 new starts, with another learned potential, offered DFT one further path. The path that is given came from it. DFT also relaxed an adsorbed form that an earlier search had met on this surface, for this step or another. That gave the adsorbed complex, in which the gas lies 6.9 Å from the nearest of the surface's reacting atoms.", "zero_point_terms": "They are harmonic, from the vibrations of 9 atoms at and around the reacting bonds, with all the others held.", "warnings": "The optimiser's points go through the program's interface for dynamics, which can warn of a trajectory's energy whenever the search jumps to an unrelated structure. A real change of electronic state at a given structure shows against its single point, and is then listed as a doubt."}, "known_errors": ["This sort of step hasn't been checked against measurements. Where 17 saddles from the same search were set against experiments, mostly for small molecules on silicon and metals, r²SCAN+rVV10's energy from the gas was off by 0.38 eV on average (70% of their mean size), and too low in 16.", "In a random 44 steps with a whole barrier, a harder search from another seed moved that by a mean 0.04 eV (3%), and lowered no highest saddle by over 0.05 eV, but in two it found only a barrier 0.3 or 0.5 eV (5 or 48%) higher. Of eight with a partial or stray path, it lowered one by 1.05 eV (75% of those barriers' mean). Of 11 with no barrier, it gave a saddle in one. ", "Energies are electronic ones, extrapolated to no smearing, with no zero-point, thermal or entropy terms and no spin–orbit coupling. They hold for this slab and coverage, and the slab's size wasn't varied for this case."], "doubts": ["Some of these results are doubtful; see the notes after them."], "reacting_bonds": {"mechanism_searched": "The molecule's F is drawn towards Ti, but may end elsewhere. Its H is drawn towards O, but may end elsewhere.", "site_and_mechanism": "over two bonded atoms", "bonds_to_break": ["F127–H128"], "pairs_that_the_search_drew_together": ["Ti100–F127", "O113–H128"]}, "outcome": "One saddle was found on the path.", "values": [{"quantity": "barrier", "definition": "The energy of the saddle less that of the adsorbed complex. The path itself starts 0.38 eV above the latter, and no barrier between those two was calculated.", "eV": {"r²SCAN+rVV10": 0.51, "HSE06-D3(BJ)": 0.59, "rev-vdW-DF2": 0.58, "RPBE": 0.73, "ωB97M-V": 0.53}, "agreement": "The slab's 4 methods with dispersion span 0.08 eV, or 16% of r²SCAN+rVV10's value.", "zero_point_term_to_add_eV": {"r²SCAN+rVV10": -0.1}}, {"quantity": "saddle's energy from the gas", "definition": "The energy of the saddle less that of the reactants apart. It's negative where the saddle lies below the gas's level.", "eV": {"r²SCAN+rVV10": -0.24, "HSE06-D3(BJ)": -0.12, "rev-vdW-DF2": -0.12, "RPBE": 0.28, "ωB97M-V": -0.1}, "agreement": "The slab's 4 methods with dispersion agree on the sign, and span 0.14 eV, or 58% of r²SCAN+rVV10's value. RPBE, without dispersion, has the opposite sign to r²SCAN+rVV10.", "zero_point_term_to_add_eV": {"r²SCAN+rVV10": -0.02}}, {"quantity": "reverse barrier", "definition": "The energy of the saddle less that of the path's end.", "eV": {"r²SCAN+rVV10": 0.38, "HSE06-D3(BJ)": 0.35, "rev-vdW-DF2": 0.32, "RPBE": 0.28, "ωB97M-V": 0.48}, "agreement": "The slab's 4 methods with dispersion span 0.16 eV, or 42% of r²SCAN+rVV10's value.", "zero_point_term_to_add_eV": {"r²SCAN+rVV10": -0.1}}, {"quantity": "adsorption energy", "definition": "The energy of the adsorbed complex less that of the reactants apart. It's negative where the gas binds, before it reacts. Only places near the reacting sites were searched.", "eV": {"r²SCAN+rVV10": -0.75, "HSE06-D3(BJ)": -0.71, "rev-vdW-DF2": -0.7, "RPBE": -0.45, "ωB97M-V": -0.63}, "agreement": "The slab's 4 methods with dispersion agree on the sign, and span 0.12 eV, or 16% of r²SCAN+rVV10's value. RPBE, without dispersion, has the same sign as r²SCAN+rVV10.", "zero_point_term_to_add_eV": {"r²SCAN+rVV10": 0.08}}, {"quantity": "reaction energy", "definition": "The energy of the path's end less that of the reactants apart. It's negative where the step releases energy. The product is the minimum in which this path ends, and may not be the lowest.", "eV": {"r²SCAN+rVV10": -0.61, "HSE06-D3(BJ)": -0.47, "rev-vdW-DF2": -0.44, "RPBE": 0.0, "ωB97M-V": -0.58}, "agreement": "The slab's 4 methods with dispersion agree on the sign, and span 0.17 eV, or 28% of r²SCAN+rVV10's value.", "zero_point_term_to_add_eV": {"r²SCAN+rVV10": 0.08}}, {"quantity": "reaction energy to the lowest product found", "definition": "The energy of the same bond's splitting, to the lowest product of a separate search over sites and conformers, which a learned potential proposed and DFT relaxed. No path to that product was calculated. This case's series take this value. Its route or site: over two bonded atoms. In it Ti100 is bonded to O109, F127, O94, O91, O83 and O113; O113 is bonded to H128, Ti105 and Ti100; F127 is bonded to Ti100; H128 is bonded to O113. The lowest product also has Ti106–O116 formed, which its energy includes.", "eV": {"r²SCAN+rVV10": -0.81, "HSE06-D3(BJ)": -0.59, "rev-vdW-DF2": -0.58, "RPBE": -0.11, "ωB97M-V": -0.81}, "agreement": "The slab's 4 methods with dispersion agree on the sign, and span 0.23 eV, or 28% of r²SCAN+rVV10's value. RPBE, without dispersion, has the same sign as r²SCAN+rVV10."}], "rate_constants": {"about": "log₁₀ of rates in s⁻¹ over one saddle at one site, by harmonic transition-state theory. Each takes its method's energies, and r²SCAN+rVV10's quantum vibrations of the atoms that the zero-point terms cover, with those under 50 cm⁻¹ raised to that. The spread is that of the methods with dispersion. It isn't the whole error, since tunnelling, other paths, anharmonic motion and the other atoms' entropy are left out. None is given where a barrier is too low for the theory, or from a molecule that the method binds by under 3kT. They haven't been checked against measurements, and aren't rates of growth or etching.", "tables": [{"of": "From the gas over the saddle. It's for a free site and an ideal gas at 1 Torr, and holds while adsorbed molecules mostly desorb again. None is given where they would mostly fill the site.", "rates": [{"celsius": 250, "log10_per_second": {"r²SCAN+rVV10": null, "HSE06-D3(BJ)": 4.6, "rev-vdW-DF2": 4.6, "RPBE": 0.7, "ωB97M-V": 4.4}}, {"celsius": 600, "log10_per_second": {"r²SCAN+rVV10": 4.7, "HSE06-D3(BJ)": 4.0, "rev-vdW-DF2": 4.0, "RPBE": 1.7, "ωB97M-V": 3.9}, "spread_in_decades": 0.8}]}, {"of": "From the adsorbed complex over the saddle. The molecule can desorb instead, so this doesn't rank gases by how readily they react.", "rates": [{"celsius": 25, "log10_per_second": {"r²SCAN+rVV10": 5.8, "HSE06-D3(BJ)": 4.5, "rev-vdW-DF2": 4.7, "RPBE": 2.2, "ωB97M-V": 5.4}, "spread_in_decades": 1.3}, {"celsius": 250, "log10_per_second": {"r²SCAN+rVV10": 9.0, "HSE06-D3(BJ)": 8.3, "rev-vdW-DF2": 8.3, "RPBE": 6.9, "ωB97M-V": 8.8}, "spread_in_decades": 0.7}, {"celsius": 600, "log10_per_second": {"r²SCAN+rVV10": 10.7, "HSE06-D3(BJ)": 10.3, "rev-vdW-DF2": 10.3, "RPBE": 9.5, "ωB97M-V": 10.6}, "spread_in_decades": 0.4}]}, {"of": "Backwards from the path's end over the saddle.", "rates": [{"celsius": 25, "log10_per_second": {"r²SCAN+rVV10": 7.9, "HSE06-D3(BJ)": 8.4, "rev-vdW-DF2": 8.9, "RPBE": 9.5, "ωB97M-V": 6.1}, "spread_in_decades": 2.8}, {"celsius": 250, "log10_per_second": {"r²SCAN+rVV10": 9.9, "HSE06-D3(BJ)": 10.2, "rev-vdW-DF2": 10.5, "RPBE": 10.8, "ωB97M-V": 8.9}, "spread_in_decades": 1.6}, {"celsius": 600, "log10_per_second": {"r²SCAN+rVV10": 11.0, "HSE06-D3(BJ)": 11.2, "rev-vdW-DF2": 11.3, "RPBE": 11.5, "ωB97M-V": 10.4}, "spread_in_decades": 0.9}]}]}, "states": {"about": "All of these are r²SCAN+rVV10's, unless a key names another method. An atom's number is its place in the cell, and a bonded neighbour is any atom within about 1.3 times the sum of the covalent radii, which at a saddle can be a mere contact. Energies count from the surface before the step, with any arriving gas far away. An imaginary wavenumber is from DFT's curvature along a direction that the optimiser's model gave, so its size is a lower limit. Stiff vibrations are the harmonic ones above 1300 cm⁻¹, of the atoms around the reacting bonds alone. A slab's gap and edges are those of the whole thin slab at its k-points, surface states and underside included, so they aren't the material's own. Those points omit Γ, so they can overstate even the slab's gap, and serve only to compare states. Where a molecule has no bound empty level, its LUMO is a state of its box. The dipole is the whole cell's, and is positive where its positive end is on top.", "in_order": [{"state": "the surface before the step", "is": "a minimum", "bonded_neighbours_Å": {"Ti100": "O113 1.80, O109 1.85, O83 1.91, O94 1.92, O91 1.92", "O113": "Ti100 1.80, Ti105 1.82"}, "bader_charges_e": {"Ti100": 2.32, "O113": -1.09}, "gap_eV": {"r²SCAN+rVV10": 3.1, "HSE06-D3(BJ)": 4.25}, "band_edges_from_the_vacuum_eV": {"r²SCAN+rVV10": {"highest_filled": -7.99, "lowest_empty": -4.9}, "HSE06-D3(BJ)": {"highest_filled": -8.79, "lowest_empty": -4.54}}, "dipole_e_Å": 0.01}, {"state": "the arriving gas", "is": "a molecule of HF", "lengths_Å": {"F127–H128": 0.92}, "stiff_vibrations_per_cm": [4095], "bonded_neighbours_Å": {"F127": "H128 0.92", "H128": "F127 0.92"}, "bader_charges_e": {"F127": -0.72, "H128": 0.72}, "homo_lumo_gap_eV": {"r²SCAN+rVV10": 9.73, "HSE06-D3(BJ)": 10.74}}, {"state": "the adsorbed complex", "is": "a minimum off the path, the lowest that was found with the gas whole, which may lie at another site", "energy_eV": -0.75, "lengths_Å": {"F127–H128": 0.98, "H128–O117": 1.49, "F127–H125": 1.62}, "stiff_vibrations_per_cm": [2831], "bonded_neighbours_Å": {"O117": "H120 1.00, Ti107 1.82", "H125": "O118 0.99", "F127": "H128 0.98", "H128": "F127 0.98"}, "bader_charges_e": {"O117": -1.2, "H125": 0.66, "F127": -0.77, "H128": 0.73, "sum over the atoms from the gas": -0.04}, "gap_eV": {"r²SCAN+rVV10": 3.09, "HSE06-D3(BJ)": 4.24}, "dipole_e_Å": -0.28}, {"state": "the path's start", "is": "a minimum", "energy_eV": -0.37, "lengths_Å": {"F127–H128": 0.94, "Ti100–F127": 2.89, "O113–H128": 1.8}}, {"state": "the saddle", "is": "a saddle", "energy_eV": -0.24, "lengths_Å": {"F127–H128": 1.16, "Ti100–F127": 2.09, "O113–H128": 1.19}, "imaginary_wavenumber_per_cm": 542, "stiff_vibrations_per_cm": [1739], "bonded_neighbours_Å": {"Ti100": "O109 1.83, O94 1.91, O91 1.91, O113 1.96, O83 1.96, F127 2.09, H128 2.09", "O113": "H128 1.19, Ti105 1.82, Ti100 1.96", "F127": "H128 1.16, Ti100 2.09", "H128": "F127 1.16, O113 1.19, Ti100 2.09"}, "bader_charges_e": {"Ti100": 2.37, "O113": -1.19, "F127": -0.72, "H128": 0.68, "sum over the atoms from the gas": -0.04}, "gap_eV": {"r²SCAN+rVV10": 3.09, "HSE06-D3(BJ)": 4.25}, "dipole_e_Å": -0.03}, {"state": "the path's end", "is": "a minimum", "energy_eV": -0.61, "lengths_Å": {"F127–H128": 2.1, "Ti100–F127": 1.81, "O113–H128": 0.97}, "stiff_vibrations_per_cm": [3766], "bonded_neighbours_Å": {"Ti100": "F127 1.81, O109 1.83, O94 1.92, O91 1.92, O113 2.06, O83 2.13", "O113": "H128 0.97, Ti105 1.89, Ti100 2.06", "F127": "Ti100 1.81", "H128": "O113 0.97"}, "bader_charges_e": {"Ti100": 2.4, "O113": -1.22, "F127": -0.66, "H128": 0.63, "sum over the atoms from the gas": -0.03}, "gap_eV": {"r²SCAN+rVV10": 3.09, "HSE06-D3(BJ)": 4.24}, "dipole_e_Å": 0.09}]}, "structures": {"about": "Positions in Å of the reacting groups and the atoms that hold them, with the vacuum along +z. The minima and saddles are r²SCAN+rVV10's. The slab is periodic in its plane, so two bonded atoms may be printed a cell apart.", "the path's start": "O83 11.32 9.39 13.44; O91 9.43 9.42 14.97; O94 13.20 9.39 15.00; Ti100 11.31 9.41 15.35; Ti105 11.34 6.06 15.50; O109 11.33 11.11 16.05; O113 11.28 7.77 16.17; F127 9.84 9.13 17.84; H128 10.21 8.34 17.50", "the saddle": "O83 11.32 9.39 13.47; O91 9.45 9.37 15.01; O94 13.18 9.36 15.03; Ti100 11.32 9.43 15.43; Ti105 11.33 5.91 15.47; O109 11.30 11.21 15.86; O113 11.29 7.60 16.12; F127 11.30 9.31 17.52; H128 11.29 8.22 17.14", "the path's end": "O83 11.32 9.32 13.45; O91 9.48 9.31 15.03; O94 13.15 9.29 15.06; Ti100 11.31 9.44 15.58; Ti105 11.33 5.78 15.40; O109 11.33 11.27 15.51; O113 11.30 7.48 16.22; F127 11.18 9.61 17.38; H128 11.02 7.54 17.15"}, "notes_on_the_results": {"doubts": ["The spacing of the opened rows is this cell's, and the slab leaves out the real clean face's reconstruction. One OH in six gives no hydrogen bond."]}, "run_times": ["search for the step's paths with the learned potential PET-MAD and D3(BJ) (128 atoms): 2,954 s on 16 vCPUs (AMD EPYC).", "starts for a second search with the learned potential PET-MAD and D3(BJ) (128 atoms): 333 s on 8 vCPUs (Intel Xeon).", "searches for saddles and their ends with a learned potential, and not DFT (128 atoms): 14 s on one shared H100.", "single points on a second search's paths with the learned potential PET-MAD and D3(BJ) (128 atoms): 177 s on 4 vCPUs (AMD EPYC).", "r²SCAN+rVV10 relaxation, with the learned potential PET-MAD choosing the steps, 10 runs (126 to 128 atoms): 78 to 241 s each on 16 vCPUs (AMD EPYC, AMD EPYC 9755, Intel Xeon, Intel Xeon 6975P-C).", "r²SCAN+rVV10 single point, with a search for lower electronic states, 13 runs (126 to 128 atoms): 213 to 558 s each on 16 vCPUs (AMD EPYC, AMD EPYC 9755, Intel Xeon, Intel Xeon 6975P-C).", "r²SCAN+rVV10 relaxation of a molecule in the DFT code, with the learned potential PET-MAD choosing the steps (2 atoms): 11 s on 8 vCPUs (AMD EPYC).", "r²SCAN+rVV10 single point of a molecule in the DFT code, with a search for lower electronic states (2 atoms): 17 s on 8 vCPUs (AMD EPYC).", "r²SCAN+rVV10 search for saddles and their ends in the DFT code, with the learned potential PET-MAD choosing the steps (128 atoms): 2,146 s on 16 vCPUs (AMD EPYC).", "search for the lowest product with the learned potential PET-MAD and D3(BJ) (128 atoms): 507 s on 16 vCPUs (AMD EPYC).", "rev-vdW-DF2 single point, with a search for lower electronic states, 2 runs (126 to 128 atoms): 105 to 206 s each on 16 vCPUs (AMD EPYC, Intel Xeon).", "RPBE single point, with a search for lower electronic states, 2 runs (126 to 128 atoms): 161 to 191 s each on 16 vCPUs (Intel Xeon).", "HSE06-D3(BJ) single point, with a search for lower electronic states (128 atoms): 2,714 s on 16 vCPUs (Intel Xeon).", "a run of the DFT code that needed more memory (128 atoms): 2,008 s on 16 vCPUs (AMD EPYC).", "ωB97M-V single point, with a search for lower electronic states (128 atoms): 4,601 s on 32 vCPUs (Intel Xeon).", "rev-vdW-DF2 single point of a molecule in the DFT code, with a search for lower electronic states (2 atoms): 9 s on 8 vCPUs (AMD EPYC).", "RPBE single point of a molecule in the DFT code, with a search for lower electronic states (2 atoms): 6 s on 8 vCPUs (AMD EPYC).", "HSE06-D3(BJ) single point of a molecule in the DFT code, with a search for lower electronic states (2 atoms): 12 s on 8 vCPUs (AMD EPYC).", "ωB97M-V single point of a molecule in the DFT code, with a search for lower electronic states (2 atoms): 30 s on 8 vCPUs (AMD EPYC).", "HSE06-D3(BJ) single point, with a search for lower electronic states (126 atoms): 32 s on one H200.", "ωB97M-V single point, with a search for lower electronic states (126 atoms): 88 s on one H200.", "rev-vdW-DF2 single points on 3 structures in the DFT code, with a search for lower electronic states (128 atoms): 678 s on 16 vCPUs (AMD EPYC 9755).", "RPBE single points on 3 structures in the DFT code, with a search for lower electronic states (128 atoms): 604 s on 16 vCPUs (AMD EPYC 9755).", "HSE06-D3(BJ) single points on 3 structures in the DFT code, with a search for lower electronic states (128 atoms): 119 s on one H100.", "ωB97M-V single points on 3 structures in the DFT code, with a search for lower electronic states (128 atoms): 295 s on one H100.", "r²SCAN+rVV10 force constants by finite differences in the DFT code, 4 runs (126 to 128 atoms): 692 to 2,273 s each on 16 vCPUs (AMD EPYC, AMD EPYC 9755).", "r²SCAN+rVV10 force constants by finite differences in the DFT code (2 atoms): 25 s on 8 vCPUs (AMD EPYC)."]}